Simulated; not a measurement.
{"material": "amorphous Hf₀.₉Sc₀.₁O₁.₉₅ on GaN", "family": "amorphous insulators on GaN and silicon carbide", "design": {"channel": "GaN", "host": "Hf", "guest": "Sc", "share": 0.1, "nitrogen": 0}, "what": "one periodic stack of partly crystallised Hf₀.₉Sc₀.₁O₁.₉₅ and GaN(0001), with two interfaces", "formula": "Ga120Hf32Sc4H18N120O79", "method": "Quenched from the melt with the learned potential PET-MAD, and partly relaxed in r²SCAN with the channel's inner planes held. The barriers use this stack's line-up, HSE06 edges for the channel, and dielectric-dependent PBE0 edges for the vibrating glass. The channel is two mirrored halves, whose backs are capped with hydrogen and face each other across a gap.", "check_against_measurements": {"summary": "Barriers for holes were compared with 18 photoemission values from three groups, mostly of simple oxides on GaN. A change of insulator within one group's values was 0.63 eV off, against 1.03 eV for predicting no change, but among the metal oxides alone it was hardly better than predicting no change. Barriers for electrons failed the same check (1.6 eV off, no better than no change), and oxynitrides, the interface's own dipole and the other properties are unchecked.", "properties": {"barrier for holes": {"bar": "missed, with an error in a change of 0.63 eV, where 0.5 was allowed and predicting no change gives 1.03", "least_change_taken_as_resolved": "0.65 eV"}}, "failed": {"barrier for electrons": "an error in a change of 1.63 eV, against a bar of 0.50 and 1.60 for predicting no change"}}, "known_limit": "Against 12 measured cases on GaN and SiC, ten of this method's conduction edges were within about 0.8 eV, as often high as low. MgO's was about 3 eV too low, and that of an oxide of Al and Ti 1.5 eV too high. So a change in the barrier for electrons between insulators was no better than predicting none.", "caveats": ["By our own rule, a cell is partly crystallised if its cations' strongest Bragg peak is over half a perfect crystal's. Glassy ones have 0.15 to 0.4 of it, and some lie between.", "The hybrid's gaps of these glasses can miss those of real films by about 2 eV either way. Silica's is 9.9 eV against a measured 8.9 (Afanas'ev and Stesmans, 2000), and MgO's barriers on GaN are 2.3 eV for holes and 0.1 for electrons, against a measured 1.2 and 2.8 (Supardan and colleagues, 2019)."], "against_photoemission": "This very pair wasn't compared. In the check's HfO₂ on GaN, the barrier for holes is 0.31 eV above the median of 2 series of measurements (whose values span 1.3 eV). This design may miss by another amount.", "quench_ps": 13.8, "partly_crystallised": true, "strongest_bragg_peak_of_the_cations": 0.614, "barriers_ev": {"electrons": 1.417, "holes": 1.486}, "r2scan_gap_at_one_k_point_ev": 2.353, "largest_force_left_ev_angstrom": 0.069, "structure_from_learned_potential": {"lattice_angstrom": [[9.567, 5.524, 0.0], [-9.567, 5.524, 0.0], [0.0, 0.0, 44.288]], "sites_fractional": [["Ga", 0.9967, 0.492, 0.631], ["Ga", 0.1662, 0.8272, 0.6331], ["Ga", 0.0017, 0.995, 0.6343], ["Ga", 0.1707, 0.3314, 0.6341], ["Ga", 0.3327, 0.6611, 0.6323], ["Ga", 0.3358, 0.1629, 0.6338], ["Ga", 0.4996, 0.4964, 0.6354], ["Ga", 0.6674, 0.8297, 0.6339], ["Ga", 0.5018, 0.9958, 0.6337], ["Ga", 0.6682, 0.3313, 0.6327], ["Ga", 0.8358, 0.6622, 0.6348], ["Ga", 0.8357, 0.1622, 0.6339], ["N", 0.1654, 0.6612, 0.6187], ["N", 0.3348, 0.9952, 0.6194], ["N", 0.1681, 0.1627, 0.6202], ["N", 0.3348, 0.4959, 0.6189], ["N", 0.5019, 0.8307, 0.6189], ["N", 0.4992, 0.3307, 0.6193], ["N", 0.6679, 0.6631, 0.6207], ["N", 0.8353, 0.9954, 0.6196], ["N", 0.6691, 0.1617, 0.6194], ["N", 0.8323, 0.4961, 0.6179], ["N", 0.0008, 0.8306, 0.619], ["N", 0.0017, 0.327, 0.6186], ["Ga", 0.1667, 0.6663, 0.5746], ["Ga", 0.3337, 0.9995, 0.5751], ["Ga", 0.1668, 0.1661, 0.5755], ["Ga", 0.3337, 0.4992, 0.5751], ["Ga", 0.5006, 0.8334, 0.5749], ["Ga", 0.4996, 0.3333, 0.5753], ["Ga", 0.6668, 0.6659, 0.5759], ["Ga", 0.8337, 0.9994, 0.5753], ["Ga", 0.6672, 0.1659, 0.5752], ["Ga", 0.8329, 0.4998, 0.5745], ["Ga", 0.9997, 0.8329, 0.5751], ["Ga", 0.0003, 0.332, 0.5748], ["N", 0.0, 0.5, 0.5604], ["N", 0.1667, 0.8333, 0.5604], ["N", 0.0, 0.0, 0.5604], ["N", 0.1667, 0.3333, 0.5604], ["N", 0.3333, 0.6667, 0.5604], ["N", 0.3333, 0.1667, 0.5604], ["N", 0.5, 0.5, 0.5604], ["N", 0.6667, 0.8333, 0.5604], ["N", 0.5, 0.0, 0.5604], ["N", 0.6667, 0.3333, 0.5604], ["N", 0.8333, 0.6667, 0.5604], ["N", 0.8333, 0.1667, 0.5604], ["Ga", 0.0, 0.5, 0.5162], ["Ga", 0.1667, 0.8333, 0.5162], ["Ga", 0.0, 0.0, 0.5162], ["Ga", 0.1667, 0.3333, 0.5162], ["Ga", 0.3333, 0.6667, 0.5162], ["Ga", 0.3333, 0.1667, 0.5162], ["Ga", 0.5, 0.5, 0.5162], ["Ga", 0.6667, 0.8333, 0.5162], ["Ga", 0.5, 0.0, 0.5162], ["Ga", 0.6667, 0.3333, 0.5162], ["Ga", 0.8333, 0.6667, 0.5162], ["Ga", 0.8333, 0.1667, 0.5162], ["N", 0.1667, 0.6667, 0.5018], ["N", 0.3333, 1.0, 0.5018], ["N", 0.1667, 0.1667, 0.5018], ["N", 0.3333, 0.5, 0.5018], ["N", 0.5, 0.8333, 0.5018], ["N", 0.5, 0.3333, 0.5018], ["N", 0.6667, 0.6667, 0.5018], ["N", 0.8333, 1.0, 0.5018], ["N", 0.6667, 0.1667, 0.5018], ["N", 0.8333, 0.5, 0.5018], ["N", 0.0, 0.8333, 0.5018], ["N", 1.0, 0.3333, 0.5018], ["Ga", 0.1667, 0.6667, 0.4576], ["Ga", 0.3333, 1.0, 0.4576], ["Ga", 0.1667, 0.1667, 0.4576], ["Ga", 0.3333, 0.5, 0.4576], ["Ga", 0.5, 0.8333, 0.4576], ["Ga", 0.5, 0.3333, 0.4576], ["Ga", 0.6667, 0.6667, 0.4576], ["Ga", 0.8333, 1.0, 0.4576], ["Ga", 0.6667, 0.1667, 0.4576], ["Ga", 0.8333, 0.5, 0.4576], ["Ga", 0.0, 0.8333, 0.4576], ["Ga", 1.0, 0.3333, 0.4576], ["N", 0.0, 0.5, 0.4431], ["N", 0.1667, 0.8333, 0.4431], ["N", 0.0, 0.0, 0.4431], ["N", 0.1667, 0.3333, 0.4431], ["N", 0.3333, 0.6667, 0.4431], ["N", 0.3333, 0.1667, 0.4431], ["N", 0.5, 0.5, 0.4431], ["N", 0.6667, 0.8333, 0.4431], ["N", 0.5, 0.0, 0.4431], ["N", 0.6667, 0.3333, 0.4431], ["N", 0.8333, 0.6667, 0.4431], ["N", 0.8333, 0.1667, 0.4431], ["Ga", 0.0, 0.5, 0.399], ["Ga", 0.1667, 0.8333, 0.399], ["Ga", 0.0, 0.0, 0.399], ["Ga", 0.1667, 0.3333, 0.399], ["Ga", 0.3333, 0.6667, 0.399], ["Ga", 0.3333, 0.1667, 0.399], ["Ga", 0.5, 0.5, 0.399], ["Ga", 0.6667, 0.8333, 0.399], ["Ga", 0.5, 0.0, 0.399], ["Ga", 0.6667, 0.3333, 0.399], ["Ga", 0.8333, 0.6667, 0.399], ["Ga", 0.8333, 0.1667, 0.399], ["N", 0.1667, 0.6667, 0.3845], ["N", 0.3333, 1.0, 0.3845], ["N", 0.1667, 0.1667, 0.3845], ["N", 0.3333, 0.5, 0.3845], ["N", 0.5, 0.8333, 0.3845], ["N", 0.5, 0.3333, 0.3845], ["N", 0.6667, 0.6667, 0.3845], ["N", 0.8333, 1.0, 0.3845], ["N", 0.6667, 0.1667, 0.3845], ["N", 0.8333, 0.5, 0.3845], ["N", 0.0, 0.8333, 0.3845], ["N", 1.0, 0.3333, 0.3845], ["H", 0.3333, 1.0, 0.3615], ["H", 0.1667, 0.1667, 0.3615], ["H", 0.3333, 0.5, 0.3615], ["H", 0.5, 0.8333, 0.3615], ["H", 0.6667, 0.6667, 0.3615], ["H", 0.6667, 0.1667, 0.3615], ["H", 0.8333, 0.5, 0.3615], ["H", 0.0, 0.8333, 0.3615], ["H", 1.0, 0.3333, 0.3615], ["Ga", 0.0035, 0.5027, 0.0007], ["Ga", 0.1656, 0.832, 0.002], ["Ga", 0.0025, 0.9988, 0.9987], ["Ga", 0.1554, 0.3258, 0.0016], ["Ga", 0.3398, 0.6733, 0.0013], ["Ga", 0.3321, 0.1676, 0.0005], ["Ga", 0.4967, 0.4989, 0.0001], ["Ga", 0.6732, 0.8408, 0.0], ["Ga", 0.5022, 0.0041, 0.9998], ["Ga", 0.6652, 0.3363, 0.9985], ["Ga", 0.8287, 0.6672, 0.9983], ["Ga", 0.83, 0.172, 0.9984], ["N", 0.1703, 0.6679, 0.0154], ["N", 0.3334, 0.0012, 0.0145], ["N", 0.1644, 0.1644, 0.0153], ["N", 0.3278, 0.4981, 0.0134], ["N", 0.506, 0.8391, 0.015], ["N", 0.4993, 0.334, 0.0145], ["N", 0.6626, 0.6676, 0.0142], ["N", 0.8394, 0.0083, 0.0133], ["N", 0.6662, 0.1722, 0.0148], ["N", 0.8339, 0.5024, 0.0128], ["N", 0.9962, 0.8296, 0.0147], ["N", 0.9958, 0.3342, 0.0154], ["Ga", 0.1672, 0.6666, 0.0591], ["Ga", 0.3341, 0.0005, 0.0586], ["Ga", 0.1661, 0.1656, 0.0589], ["Ga", 0.3327, 0.4996, 0.0583], ["Ga", 0.5015, 0.8347, 0.0587], ["Ga", 0.5003, 0.3332, 0.0585], ["Ga", 0.6664, 0.667, 0.0583], ["Ga", 0.8349, 0.002, 0.0578], ["Ga", 0.6671, 0.1678, 0.0583], ["Ga", 0.8331, 0.5004, 0.0577], ["Ga", 0.9989, 0.8326, 0.0585], ["Ga", 0.9988, 0.333, 0.0589], ["N", 0.0, 0.5, 0.0731], ["N", 0.1667, 0.8333, 0.0731], ["N", 0.0, 0.0, 0.0731], ["N", 0.1667, 0.3333, 0.0731], ["N", 0.3333, 0.6667, 0.0731], ["N", 0.3333, 0.1667, 0.0731], ["N", 0.5, 0.5, 0.0731], ["N", 0.6667, 0.8333, 0.0731], ["N", 0.5, 0.0, 0.0731], ["N", 0.6667, 0.3333, 0.0731], ["N", 0.8333, 0.6667, 0.0731], ["N", 0.8333, 0.1667, 0.0731], ["Ga", 0.0, 0.5, 0.1173], ["Ga", 0.1667, 0.8333, 0.1173], ["Ga", 0.0, 0.0, 0.1173], ["Ga", 0.1667, 0.3333, 0.1173], ["Ga", 0.3333, 0.6667, 0.1173], ["Ga", 0.3333, 0.1667, 0.1173], ["Ga", 0.5, 0.5, 0.1173], ["Ga", 0.6667, 0.8333, 0.1173], ["Ga", 0.5, 0.0, 0.1173], ["Ga", 0.6667, 0.3333, 0.1173], ["Ga", 0.8333, 0.6667, 0.1173], ["Ga", 0.8333, 0.1667, 0.1173], ["N", 0.1667, 0.6667, 0.1317], ["N", 0.3333, 1.0, 0.1317], ["N", 0.1667, 0.1667, 0.1317], ["N", 0.3333, 0.5, 0.1317], ["N", 0.5, 0.8333, 0.1317], ["N", 0.5, 0.3333, 0.1317], ["N", 0.6667, 0.6667, 0.1317], ["N", 0.8333, 1.0, 0.1317], ["N", 0.6667, 0.1667, 0.1317], ["N", 0.8333, 0.5, 0.1317], ["N", 0.0, 0.8333, 0.1317], ["N", 1.0, 0.3333, 0.1317], ["Ga", 0.1667, 0.6667, 0.1759], ["Ga", 0.3333, 1.0, 0.1759], ["Ga", 0.1667, 0.1667, 0.1759], ["Ga", 0.3333, 0.5, 0.1759], ["Ga", 0.5, 0.8333, 0.1759], ["Ga", 0.5, 0.3333, 0.1759], ["Ga", 0.6667, 0.6667, 0.1759], ["Ga", 0.8333, 1.0, 0.1759], ["Ga", 0.6667, 0.1667, 0.1759], ["Ga", 0.8333, 0.5, 0.1759], ["Ga", 0.0, 0.8333, 0.1759], ["Ga", 1.0, 0.3333, 0.1759], ["N", 0.0, 0.5, 0.1904], ["N", 0.1667, 0.8333, 0.1904], ["N", 0.0, 0.0, 0.1904], ["N", 0.1667, 0.3333, 0.1904], ["N", 0.3333, 0.6667, 0.1904], ["N", 0.3333, 0.1667, 0.1904], ["N", 0.5, 0.5, 0.1904], ["N", 0.6667, 0.8333, 0.1904], ["N", 0.5, 0.0, 0.1904], ["N", 0.6667, 0.3333, 0.1904], ["N", 0.8333, 0.6667, 0.1904], ["N", 0.8333, 0.1667, 0.1904], ["Ga", 0.0, 0.5, 0.2346], ["Ga", 0.1667, 0.8333, 0.2346], ["Ga", 0.0, 0.0, 0.2346], ["Ga", 0.1667, 0.3333, 0.2346], ["Ga", 0.3333, 0.6667, 0.2346], ["Ga", 0.3333, 0.1667, 0.2346], ["Ga", 0.5, 0.5, 0.2346], ["Ga", 0.6667, 0.8333, 0.2346], ["Ga", 0.5, 0.0, 0.2346], ["Ga", 0.6667, 0.3333, 0.2346], ["Ga", 0.8333, 0.6667, 0.2346], ["Ga", 0.8333, 0.1667, 0.2346], ["N", 0.1667, 0.6667, 0.249], ["N", 0.3333, 1.0, 0.249], ["N", 0.1667, 0.1667, 0.249], ["N", 0.3333, 0.5, 0.249], ["N", 0.5, 0.8333, 0.249], ["N", 0.5, 0.3333, 0.249], ["N", 0.6667, 0.6667, 0.249], ["N", 0.8333, 1.0, 0.249], ["N", 0.6667, 0.1667, 0.249], ["N", 0.8333, 0.5, 0.249], ["N", 0.0, 0.8333, 0.249], ["N", 1.0, 0.3333, 0.249], ["H", 0.3333, 1.0, 0.2721], ["H", 0.1667, 0.1667, 0.2721], ["H", 0.3333, 0.5, 0.2721], ["H", 0.5, 0.8333, 0.2721], ["H", 0.6667, 0.6667, 0.2721], ["H", 0.6667, 0.1667, 0.2721], ["H", 0.8333, 0.5, 0.2721], ["H", 0.0, 0.8333, 0.2721], ["H", 1.0, 0.3333, 0.2721], ["O", 0.4284, 0.0982, 0.909], ["O", 0.0889, 0.5127, 0.7869], ["O", 0.1511, 0.3267, 0.8026], ["O", 0.8188, 0.2626, 0.9025], ["O", 0.109, 0.2762, 0.9604], ["Hf", 0.6257, 0.2347, 0.8196], ["O", 0.6665, 0.2076, 0.7329], ["O", 0.8632, 0.1566, 0.676], ["O", 0.0008, 0.9646, 0.8441], ["O", 0.8195, 0.607, 0.9023], ["O", 0.4926, 0.3067, 0.7264], ["O", 0.3487, 0.6715, 0.6731], ["Sc", 0.7383, 0.0705, 0.8732], ["Hf", 0.1083, 0.1938, 0.7651], ["O", 0.2238, 0.1614, 0.9063], ["Hf", 0.1921, 0.9838, 0.9316], ["Hf", 0.4737, 0.7407, 0.8229], ["O", 0.8562, 0.5238, 0.7317], ["O", 0.2215, 0.84, 0.9062], ["O", 0.3565, 0.715, 0.8993], ["Sc", 0.3492, 0.3817, 0.8169], ["O", 0.0907, 0.2978, 0.8928], ["O", 0.6547, 0.9019, 0.7878], ["Hf", 0.6821, 0.3998, 0.7494], ["O", 0.0012, 0.9843, 0.6778], ["Hf", 0.2927, 0.3352, 0.9359], ["Hf", 0.6351, 0.7379, 0.7591], ["O", 0.9429, 0.6196, 0.8455], ["O", 0.1027, 0.5199, 0.7235], ["Hf", 0.4397, 0.4536, 0.7178], ["O", 0.639, 0.3461, 0.8966], ["O", 0.0783, 0.7991, 0.7294], ["O", 0.4427, 0.4058, 0.9022], ["O", 0.0884, 0.4851, 0.8453], ["O", 0.4586, 0.6473, 0.731], ["Hf", 0.6385, 0.5024, 0.9259], ["O", 0.791, 0.2767, 0.7879], ["O", 0.1027, 0.0458, 0.7362], ["O", 0.334, 0.7425, 0.7886], ["O", 0.4993, 0.9877, 0.6773], ["O", 0.1528, 0.8155, 0.675], ["Sc", 0.8138, 0.6083, 0.8131], ["Hf", 0.2245, 0.5104, 0.8782], ["Hf", 0.9724, 0.3319, 0.8139], ["O", 0.6485, 0.3041, 0.6729], ["O", 0.6557, 0.9344, 0.7303], ["Hf", 0.1931, 0.0523, 0.8216], ["O", 0.5772, 0.9682, 0.9042], ["O", 0.2097, 0.9063, 0.7946], ["O", 0.3339, 0.7813, 0.7333], ["O", 0.8618, 0.6492, 0.6747], ["O", 0.6322, 0.6956, 0.9142], ["O", 0.5721, 0.0805, 0.852], ["Hf", 0.7244, 0.0986, 0.7621], ["O", 0.3727, 0.7199, 0.9597], ["Hf", 0.1737, 0.9781, 0.7012], ["Hf", 0.9805, 0.8396, 0.7621], ["Hf", 0.477, 0.8129, 0.6994], ["O", 0.9754, 0.684, 0.7877], ["Sc", 0.1285, 0.6708, 0.8162], ["O", 0.2857, 0.2064, 0.7896], ["O", 0.9031, 0.1325, 0.7867], ["O", 0.0432, 0.512, 0.9595], ["O", 0.3242, 0.7754, 0.8442], ["O", 0.4723, 0.4705, 0.9586], ["O", 0.6624, 0.8734, 0.8448], ["O", 0.8246, 0.2174, 0.958], ["O", 0.505, 0.3084, 0.8376], ["Hf", 0.5162, 0.1648, 0.6993], ["Hf", 0.5367, 0.7975, 0.9293], ["O", 0.3772, 0.5512, 0.8474], ["Hf", 0.4165, 0.2343, 0.8784], ["Hf", 0.3545, 0.9241, 0.7657], ["Hf", 0.0245, 0.3373, 0.6985], ["O", 0.8045, 0.3385, 0.8428], ["O", 0.0265, 0.0022, 0.7903], ["Hf", 0.2491, 0.5808, 0.7543], ["O", 0.3022, 0.1664, 0.9594], ["O", 0.7884, 0.7642, 0.7947], ["Hf", 0.0406, 0.0938, 0.8802], ["O", 0.0507, 0.5279, 0.9023], ["O", 0.7002, 0.8683, 0.9583], ["O", 0.2427, 0.2274, 0.85], ["O", 0.6188, 0.552, 0.7446], ["O", 0.9377, 0.1724, 0.7311], ["O", 0.303, 0.0265, 0.8556], ["O", 0.79, 0.662, 0.9574], ["Hf", 0.842, 0.9861, 0.7018], ["O", 0.488, 0.489, 0.6766], ["O", 0.0089, 0.9575, 0.9581], ["Hf", 0.8453, 0.8325, 0.9283], ["Hf", 0.9989, 0.341, 0.9316], ["O", 0.1736, 0.8223, 0.9605], ["Hf", 0.6336, 0.1842, 0.9303], ["Hf", 0.865, 0.4761, 0.8798], ["O", 0.1708, 0.3353, 0.6762], ["Hf", 0.9932, 0.6274, 0.6995], ["O", 0.674, 0.4257, 0.794], ["O", 0.9072, 0.1416, 0.8448], ["O", 0.2441, 0.3846, 0.7419], ["O", 0.6711, 0.8516, 0.6767], ["O", 0.6508, 0.3475, 0.9558], ["O", 0.2379, 0.4882, 0.9261], ["Hf", 0.3906, 0.9218, 0.8778], ["O", 0.5359, 0.069, 0.7846], ["O", 0.3316, 0.1331, 0.6759], ["O", 0.9828, 0.4663, 0.6727], ["O", 0.4813, 0.6054, 0.7927], ["Hf", 0.8401, 0.9624, 0.8163], ["O", 0.8269, 0.8396, 0.7364], ["O", 0.0242, 0.9147, 0.9035], ["Hf", 0.1995, 0.6788, 0.9337], ["O", 0.3467, 0.0242, 0.7286], ["O", 0.8513, 0.0036, 0.9012], ["O", 0.5286, 0.0285, 0.9593]]}, "structure_after_r2scan": {"lattice_angstrom": [[9.567, 5.524, 0.0], [-9.567, 5.524, 0.0], [0.0, 0.0, 44.288]], "sites_fractional": [["Ga", 0.9981, 0.4937, 0.631], ["Ga", 0.1676, 0.8284, 0.6333], ["Ga", 0.0027, 0.9961, 0.6344], ["Ga", 0.1721, 0.333, 0.6335], ["Ga", 0.3346, 0.6631, 0.6323], ["Ga", 0.3363, 0.1641, 0.6336], ["Ga", 0.501, 0.4973, 0.6355], ["Ga", 0.669, 0.8316, 0.6341], ["Ga", 0.5031, 0.9976, 0.6336], ["Ga", 0.6689, 0.3323, 0.6323], ["Ga", 0.8373, 0.6629, 0.6351], ["Ga", 0.8375, 0.1646, 0.6341], ["N", 0.1668, 0.6626, 0.6187], ["N", 0.3358, 0.9964, 0.6193], ["N", 0.1687, 0.1635, 0.62], ["N", 0.3369, 0.498, 0.6188], ["N", 0.5039, 0.8326, 0.6189], ["N", 0.4996, 0.3315, 0.6191], ["N", 0.6695, 0.6646, 0.6209], ["N", 0.8369, 0.9973, 0.6198], ["N", 0.6706, 0.1631, 0.6193], ["N", 0.8338, 0.4976, 0.618], ["N", 0.002, 0.8316, 0.6192], ["N", 0.0029, 0.3289, 0.6185], ["Ga", 0.1669, 0.6665, 0.5747], ["Ga", 0.3338, 0.9996, 0.5751], ["Ga", 0.1667, 0.1661, 0.5754], ["Ga", 0.3341, 0.4996, 0.575], ["Ga", 0.501, 0.8338, 0.575], ["Ga", 0.4996, 0.3335, 0.5752], ["Ga", 0.6671, 0.6661, 0.576], ["Ga", 0.8339, 0.9997, 0.5754], ["Ga", 0.6674, 0.166, 0.5752], ["Ga", 0.8331, 0.5002, 0.5746], ["Ga", 0.9999, 0.833, 0.5753], ["Ga", 0.0003, 0.3323, 0.5748], ["N", 0.0, 0.5, 0.5604], ["N", 0.1667, 0.8333, 0.5604], ["N", 0.0, 0.0, 0.5604], ["N", 0.1667, 0.3333, 0.5604], ["N", 0.3333, 0.6667, 0.5604], ["N", 0.3333, 0.1667, 0.5604], ["N", 0.5, 0.5, 0.5604], ["N", 0.6667, 0.8333, 0.5604], ["N", 0.5, 0.0, 0.5604], ["N", 0.6667, 0.3333, 0.5604], ["N", 0.8333, 0.6667, 0.5604], ["N", 0.8333, 0.1667, 0.5604], ["Ga", 0.0, 0.5, 0.5162], ["Ga", 0.1667, 0.8333, 0.5162], ["Ga", 0.0, 0.0, 0.5162], ["Ga", 0.1667, 0.3333, 0.5162], ["Ga", 0.3333, 0.6667, 0.5162], ["Ga", 0.3333, 0.1667, 0.5162], ["Ga", 0.5, 0.5, 0.5162], ["Ga", 0.6667, 0.8333, 0.5162], ["Ga", 0.5, 0.0, 0.5162], ["Ga", 0.6667, 0.3333, 0.5162], ["Ga", 0.8333, 0.6667, 0.5162], ["Ga", 0.8333, 0.1667, 0.5162], ["N", 0.1667, 0.6667, 0.5018], ["N", 0.3333, 1.0, 0.5018], ["N", 0.1667, 0.1667, 0.5018], ["N", 0.3333, 0.5, 0.5018], ["N", 0.5, 0.8333, 0.5018], ["N", 0.5, 0.3333, 0.5018], ["N", 0.6667, 0.6667, 0.5018], ["N", 0.8333, 1.0, 0.5018], ["N", 0.6667, 0.1667, 0.5018], ["N", 0.8333, 0.5, 0.5018], ["N", 0.0, 0.8333, 0.5018], ["N", 1.0, 0.3333, 0.5018], ["Ga", 0.1667, 0.6667, 0.4576], ["Ga", 0.3333, 1.0, 0.4576], ["Ga", 0.1667, 0.1667, 0.4576], ["Ga", 0.3333, 0.5, 0.4576], ["Ga", 0.5, 0.8333, 0.4576], ["Ga", 0.5, 0.3333, 0.4576], ["Ga", 0.6667, 0.6667, 0.4576], ["Ga", 0.8333, 1.0, 0.4576], ["Ga", 0.6667, 0.1667, 0.4576], ["Ga", 0.8333, 0.5, 0.4576], ["Ga", 0.0, 0.8333, 0.4576], ["Ga", 1.0, 0.3333, 0.4576], ["N", 0.0, 0.5, 0.4431], ["N", 0.1667, 0.8333, 0.4431], ["N", 0.0, 0.0, 0.4431], ["N", 0.1667, 0.3333, 0.4431], ["N", 0.3333, 0.6667, 0.4431], ["N", 0.3333, 0.1667, 0.4431], ["N", 0.5, 0.5, 0.4431], ["N", 0.6667, 0.8333, 0.4431], ["N", 0.5, 0.0, 0.4431], ["N", 0.6667, 0.3333, 0.4431], ["N", 0.8333, 0.6667, 0.4431], ["N", 0.8333, 0.1667, 0.4431], ["Ga", 0.0, 0.5, 0.399], ["Ga", 0.1667, 0.8333, 0.399], ["Ga", 0.0, 0.0, 0.399], ["Ga", 0.1667, 0.3333, 0.399], ["Ga", 0.3333, 0.6667, 0.399], ["Ga", 0.3333, 0.1667, 0.399], ["Ga", 0.5, 0.5, 0.399], ["Ga", 0.6667, 0.8333, 0.399], ["Ga", 0.5, 0.0, 0.399], ["Ga", 0.6667, 0.3333, 0.399], ["Ga", 0.8333, 0.6667, 0.399], ["Ga", 0.8333, 0.1667, 0.399], ["N", 0.1667, 0.6667, 0.3845], ["N", 0.3333, 1.0, 0.3845], ["N", 0.1667, 0.1667, 0.3845], ["N", 0.3333, 0.5, 0.3845], ["N", 0.5, 0.8333, 0.3845], ["N", 0.5, 0.3333, 0.3845], ["N", 0.6667, 0.6667, 0.3845], ["N", 0.8333, 1.0, 0.3845], ["N", 0.6667, 0.1667, 0.3845], ["N", 0.8333, 0.5, 0.3845], ["N", 0.0, 0.8333, 0.3845], ["N", 1.0, 0.3333, 0.3845], ["H", 0.3333, 1.0, 0.3615], ["H", 0.1667, 0.1667, 0.3615], ["H", 0.3333, 0.5, 0.3615], ["H", 0.5, 0.8333, 0.3615], ["H", 0.6667, 0.6667, 0.3615], ["H", 0.6667, 0.1667, 0.3615], ["H", 0.8333, 0.5, 0.3615], ["H", 0.0, 0.8333, 0.3615], ["H", 1.0, 0.3333, 0.3615], ["Ga", 0.0013, 0.5041, 0.0006], ["Ga", 0.1636, 0.8336, 0.0019], ["Ga", 0.0004, 0.0006, 0.9991], ["Ga", 0.1534, 0.3269, 0.0018], ["Ga", 0.3372, 0.6742, 0.0013], ["Ga", 0.3301, 0.1693, 0.0003], ["Ga", 0.4948, 0.5002, 0.0003], ["Ga", 0.6715, 0.8423, 0.0005], ["Ga", 0.5007, 0.0036, 0.9991], ["Ga", 0.6632, 0.3378, 0.9985], ["Ga", 0.827, 0.669, 0.9978], ["Ga", 0.8282, 0.1732, 0.9982], ["N", 0.1683, 0.6693, 0.0152], ["N", 0.3329, 0.0026, 0.014], ["N", 0.163, 0.1659, 0.0154], ["N", 0.326, 0.4993, 0.0135], ["N", 0.504, 0.8395, 0.015], ["N", 0.4977, 0.3355, 0.0145], ["N", 0.6615, 0.669, 0.014], ["N", 0.8377, 0.0099, 0.0136], ["N", 0.6637, 0.1725, 0.0143], ["N", 0.832, 0.5041, 0.0126], ["N", 0.9943, 0.8309, 0.0146], ["N", 0.9937, 0.3355, 0.0153], ["Ga", 0.1668, 0.6668, 0.059], ["Ga", 0.3341, 0.0008, 0.0583], ["Ga", 0.166, 0.1659, 0.0589], ["Ga", 0.3323, 0.4998, 0.0583], ["Ga", 0.5012, 0.8349, 0.0588], ["Ga", 0.5, 0.3333, 0.0585], ["Ga", 0.6663, 0.6671, 0.0583], ["Ga", 0.8347, 0.0023, 0.058], ["Ga", 0.6665, 0.1677, 0.0581], ["Ga", 0.8328, 0.5006, 0.0577], ["Ga", 0.9985, 0.8327, 0.0584], ["Ga", 0.9985, 0.3331, 0.0589], ["N", 0.0, 0.5, 0.0731], ["N", 0.1667, 0.8333, 0.0731], ["N", 0.0, 0.0, 0.0731], ["N", 0.1667, 0.3333, 0.0731], ["N", 0.3333, 0.6667, 0.0731], ["N", 0.3333, 0.1667, 0.0731], ["N", 0.5, 0.5, 0.0731], ["N", 0.6667, 0.8333, 0.0731], ["N", 0.5, 0.0, 0.0731], ["N", 0.6667, 0.3333, 0.0731], ["N", 0.8333, 0.6667, 0.0731], ["N", 0.8333, 0.1667, 0.0731], ["Ga", 0.0, 0.5, 0.1173], ["Ga", 0.1667, 0.8333, 0.1173], ["Ga", 0.0, 0.0, 0.1173], ["Ga", 0.1667, 0.3333, 0.1173], ["Ga", 0.3333, 0.6667, 0.1173], ["Ga", 0.3333, 0.1667, 0.1173], ["Ga", 0.5, 0.5, 0.1173], ["Ga", 0.6667, 0.8333, 0.1173], ["Ga", 0.5, 0.0, 0.1173], ["Ga", 0.6667, 0.3333, 0.1173], ["Ga", 0.8333, 0.6667, 0.1173], ["Ga", 0.8333, 0.1667, 0.1173], ["N", 0.1667, 0.6667, 0.1317], ["N", 0.3333, 1.0, 0.1317], ["N", 0.1667, 0.1667, 0.1317], ["N", 0.3333, 0.5, 0.1317], ["N", 0.5, 0.8333, 0.1317], ["N", 0.5, 0.3333, 0.1317], ["N", 0.6667, 0.6667, 0.1317], ["N", 0.8333, 1.0, 0.1317], ["N", 0.6667, 0.1667, 0.1317], ["N", 0.8333, 0.5, 0.1317], ["N", 0.0, 0.8333, 0.1317], ["N", 1.0, 0.3333, 0.1317], ["Ga", 0.1667, 0.6667, 0.1759], ["Ga", 0.3333, 1.0, 0.1759], ["Ga", 0.1667, 0.1667, 0.1759], ["Ga", 0.3333, 0.5, 0.1759], ["Ga", 0.5, 0.8333, 0.1759], ["Ga", 0.5, 0.3333, 0.1759], ["Ga", 0.6667, 0.6667, 0.1759], ["Ga", 0.8333, 1.0, 0.1759], ["Ga", 0.6667, 0.1667, 0.1759], ["Ga", 0.8333, 0.5, 0.1759], ["Ga", 0.0, 0.8333, 0.1759], ["Ga", 1.0, 0.3333, 0.1759], ["N", 0.0, 0.5, 0.1904], ["N", 0.1667, 0.8333, 0.1904], ["N", 0.0, 0.0, 0.1904], ["N", 0.1667, 0.3333, 0.1904], ["N", 0.3333, 0.6667, 0.1904], ["N", 0.3333, 0.1667, 0.1904], ["N", 0.5, 0.5, 0.1904], ["N", 0.6667, 0.8333, 0.1904], ["N", 0.5, 0.0, 0.1904], ["N", 0.6667, 0.3333, 0.1904], ["N", 0.8333, 0.6667, 0.1904], ["N", 0.8333, 0.1667, 0.1904], ["Ga", 0.0, 0.5, 0.2346], ["Ga", 0.1667, 0.8333, 0.2346], ["Ga", 0.0, 0.0, 0.2346], ["Ga", 0.1667, 0.3333, 0.2346], ["Ga", 0.3333, 0.6667, 0.2346], ["Ga", 0.3333, 0.1667, 0.2346], ["Ga", 0.5, 0.5, 0.2346], ["Ga", 0.6667, 0.8333, 0.2346], ["Ga", 0.5, 0.0, 0.2346], ["Ga", 0.6667, 0.3333, 0.2346], ["Ga", 0.8333, 0.6667, 0.2346], ["Ga", 0.8333, 0.1667, 0.2346], ["N", 0.1667, 0.6667, 0.249], ["N", 0.3333, 1.0, 0.249], ["N", 0.1667, 0.1667, 0.249], ["N", 0.3333, 0.5, 0.249], ["N", 0.5, 0.8333, 0.249], ["N", 0.5, 0.3333, 0.249], ["N", 0.6667, 0.6667, 0.249], ["N", 0.8333, 1.0, 0.249], ["N", 0.6667, 0.1667, 0.249], ["N", 0.8333, 0.5, 0.249], ["N", 0.0, 0.8333, 0.249], ["N", 1.0, 0.3333, 0.249], ["H", 0.3333, 1.0, 0.2721], ["H", 0.1667, 0.1667, 0.2721], ["H", 0.3333, 0.5, 0.2721], ["H", 0.5, 0.8333, 0.2721], ["H", 0.6667, 0.6667, 0.2721], ["H", 0.6667, 0.1667, 0.2721], ["H", 0.8333, 0.5, 0.2721], ["H", 0.0, 0.8333, 0.2721], ["H", 1.0, 0.3333, 0.2721], ["O", 0.4205, 0.1011, 0.9097], ["O", 0.0822, 0.5128, 0.7859], ["O", 0.1413, 0.3257, 0.8013], ["O", 0.8125, 0.2695, 0.9026], ["O", 0.1063, 0.2814, 0.9605], ["Hf", 0.6163, 0.2424, 0.8199], ["O", 0.6652, 0.2063, 0.7322], ["O", 0.8689, 0.1641, 0.676], ["O", 0.9917, 0.9673, 0.8439], ["O", 0.8093, 0.6065, 0.9011], ["O", 0.5034, 0.3143, 0.7273], ["O", 0.3539, 0.6813, 0.6728], ["Sc", 0.7335, 0.0843, 0.8722], ["Hf", 0.1124, 0.2014, 0.7635], ["O", 0.2172, 0.1663, 0.9064], ["Hf", 0.1841, 0.9872, 0.9315], ["Hf", 0.4651, 0.7469, 0.8219], ["O", 0.8588, 0.5179, 0.7314], ["O", 0.2137, 0.8442, 0.9061], ["O", 0.3525, 0.7225, 0.8998], ["Sc", 0.3409, 0.386, 0.8169], ["O", 0.0848, 0.3036, 0.8926], ["O", 0.6331, 0.8958, 0.7873], ["Hf", 0.6898, 0.3997, 0.7516], ["O", 0.0041, 0.9881, 0.6779], ["Hf", 0.2889, 0.3403, 0.936], ["Hf", 0.6402, 0.7445, 0.7585], ["O", 0.9328, 0.6126, 0.8452], ["O", 0.1175, 0.528, 0.7234], ["Hf", 0.4528, 0.4624, 0.7184], ["O", 0.6294, 0.3465, 0.8965], ["O", 0.0807, 0.8025, 0.7302], ["O", 0.4369, 0.4114, 0.9021], ["O", 0.0845, 0.4858, 0.8442], ["O", 0.4711, 0.657, 0.7291], ["Hf", 0.6328, 0.5077, 0.9257], ["O", 0.778, 0.2888, 0.7855], ["O", 0.1142, 0.0503, 0.7373], ["O", 0.3163, 0.7463, 0.7893], ["O", 0.5038, 0.9946, 0.6769], ["O", 0.1568, 0.8188, 0.6752], ["Sc", 0.8066, 0.6171, 0.8141], ["Hf", 0.22, 0.5167, 0.878], ["Hf", 0.9634, 0.3345, 0.8125], ["O", 0.6501, 0.3096, 0.6724], ["O", 0.6655, 0.9475, 0.7299], ["Hf", 0.1856, 0.0591, 0.8218], ["O", 0.5733, 0.9776, 0.903], ["O", 0.194, 0.9155, 0.7921], ["O", 0.3459, 0.7887, 0.7344], ["O", 0.8671, 0.6536, 0.6751], ["O", 0.6259, 0.7054, 0.9151], ["O", 0.5608, 0.0873, 0.8519], ["Hf", 0.7029, 0.0943, 0.7636], ["O", 0.3655, 0.7213, 0.9598], ["Hf", 0.1756, 0.9808, 0.701], ["Hf", 0.9879, 0.8504, 0.7634], ["Hf", 0.4834, 0.8207, 0.6991], ["O", 0.9664, 0.6856, 0.7883], ["Sc", 0.1178, 0.6655, 0.8159], ["O", 0.2866, 0.2131, 0.7902], ["O", 0.8811, 0.134, 0.7867], ["O", 0.0368, 0.515, 0.9592], ["O", 0.3184, 0.7797, 0.8443], ["O", 0.4682, 0.473, 0.9588], ["O", 0.6549, 0.8839, 0.8441], ["O", 0.8213, 0.2187, 0.9578], ["O", 0.4956, 0.3131, 0.838], ["Hf", 0.5192, 0.1717, 0.699], ["Hf", 0.5328, 0.8133, 0.9304], ["O", 0.3726, 0.558, 0.8467], ["Hf", 0.4094, 0.2374, 0.8789], ["Hf", 0.3429, 0.9263, 0.7653], ["Hf", 0.0351, 0.3465, 0.6985], ["O", 0.7966, 0.3308, 0.8428], ["O", 0.0198, 0.0161, 0.7902], ["Hf", 0.2608, 0.5883, 0.7555], ["O", 0.2985, 0.1699, 0.9593], ["O", 0.7826, 0.773, 0.7955], ["Hf", 0.0328, 0.0988, 0.8801], ["O", 0.0456, 0.5329, 0.9017], ["O", 0.698, 0.8756, 0.959], ["O", 0.2331, 0.232, 0.85], ["O", 0.6298, 0.5606, 0.746], ["O", 0.9617, 0.1824, 0.7299], ["O", 0.2941, 0.0307, 0.8556], ["O", 0.7869, 0.666, 0.9568], ["Hf", 0.8473, 0.9961, 0.7021], ["O", 0.4929, 0.4911, 0.6767], ["O", 0.0031, 0.9628, 0.9583], ["Hf", 0.8377, 0.8415, 0.9288], ["Hf", 0.9952, 0.3448, 0.9316], ["O", 0.1671, 0.8255, 0.9604], ["Hf", 0.6279, 0.1858, 0.9303], ["Hf", 0.8565, 0.4748, 0.88], ["O", 0.1756, 0.3405, 0.6752], ["Hf", 0.9969, 0.6304, 0.7001], ["O", 0.6678, 0.4354, 0.7959], ["O", 0.9052, 0.1476, 0.8447], ["O", 0.258, 0.3925, 0.7419], ["O", 0.676, 0.8585, 0.6765], ["O", 0.645, 0.3474, 0.9558], ["O", 0.2317, 0.4921, 0.9258], ["Hf", 0.3833, 0.9262, 0.8777], ["O", 0.5221, 0.0723, 0.7853], ["O", 0.332, 0.1363, 0.6757], ["O", 0.9889, 0.4728, 0.6727], ["O", 0.4554, 0.6066, 0.7897], ["Hf", 0.8331, 0.9691, 0.8165], ["O", 0.8338, 0.8505, 0.737], ["O", 0.0155, 0.92, 0.9035], ["Hf", 0.1931, 0.6826, 0.9335], ["O", 0.3501, 0.0272, 0.7276], ["O", 0.8445, 0.0133, 0.9011], ["O", 0.5289, 0.0176, 0.9581]]}, "definitions": "The barrier for holes is the channel's valence edge less the insulator's, and that for electrons is the insulator's conduction edge less the channel's. By our own rule, the glass's valence edge passes over one filled level for every 20 anions, which in oxides usually puts it 0.2 to 0.7 eV under the highest, and with nitrogen can put it further. Its conduction edge passes over up to as many empty levels that are spread over fewer than ten atoms.", "run_times": ["r²SCAN and HSE06 on the channel's crystal (4 atoms): 11 s on 16 vCPUs (Intel Xeon).", "melt, quench and vibrations of the glass with PET-MAD, 6 runs (106 atoms): 2,211 to 2,326 s each on 4 vCPUs (AMD EPYC).", "r²SCAN relaxation of the glass in the DFT code, 6 runs (106 atoms): 157 to 809 s each on 16 vCPUs (AMD EPYC, Intel Xeon).", "levels of the glass in the DFT code, once with HSE06 and twice with dielectric-dependent PBE0, 6 runs (106 atoms): 526 to 819 s each on 16 vCPUs (AMD EPYC, Intel Xeon).", "melt and quench of the insulator on the channel with PET-MAD, 10 runs (283 atoms): 843 to 2,110 s each on 16 vCPUs (AMD EPYC, Intel Xeon).", "r²SCAN relaxation of the stack in the DFT code, 10 runs (373 atoms): 414 to 1,133 s each on 16 vCPUs (AMD EPYC, Intel Xeon)."]}